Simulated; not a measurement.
{"material": "amorphous Ca₂La₂O₅ on 4H-SiC", "family": "amorphous insulators on GaN and silicon carbide", "design": {"channel": "4H-SiC", "host": "Ca", "guest": "La", "share": 0.5, "nitrogen": 0}, "what": "one periodic stack of amorphous Ca₂La₂O₅ and 4H-SiC(0001), with two interfaces", "formula": "Ca20La20C120H24O62Si120", "method": "Quenched from the melt with the learned potential PET-MAD, and partly relaxed in r²SCAN with the channel's inner planes held. The barriers use this stack's line-up, HSE06 edges for the channel, and dielectric-dependent PBE0 edges for the vibrating glass. The channel is two mirrored halves, whose backs are capped with hydrogen and face each other across a gap.", "check_against_measurements": {"summary": "Barriers for holes were compared with 18 photoemission values from three groups, mostly of simple oxides on GaN. A change of insulator within one group's values was 0.63 eV off, against 1.03 eV for predicting no change, but among the metal oxides alone it was hardly better than predicting no change. Barriers for electrons failed the same check (1.6 eV off, no better than no change), and oxynitrides, the interface's own dipole and the other properties are unchecked.", "properties": {"barrier for holes": {"bar": "missed, with an error in a change of 0.63 eV, where 0.5 was allowed and predicting no change gives 1.03", "least_change_taken_as_resolved": "0.65 eV"}}, "failed": {"barrier for electrons": "an error in a change of 1.63 eV, against a bar of 0.50 and 1.60 for predicting no change"}}, "known_limit": "Against 12 measured cases on GaN and SiC, ten of this method's conduction edges were within about 0.8 eV, as often high as low. MgO's was about 3 eV too low, and that of an oxide of Al and Ti 1.5 eV too high. So a change in the barrier for electrons between insulators was no better than predicting none.", "caveats": ["By our own rule, a cell is partly crystallised if its cations' strongest Bragg peak is over half a perfect crystal's. Glassy ones have 0.15 to 0.4 of it, and some lie between.", "The hybrid's gaps of these glasses can miss those of real films by about 2 eV either way. Silica's is 9.9 eV against a measured 8.9 (Afanas'ev and Stesmans, 2000), and MgO's barriers on GaN are 2.3 eV for holes and 0.1 for electrons, against a measured 1.2 and 2.8 (Supardan and colleagues, 2019)."], "quench_ps": 13.8, "partly_crystallised": false, "strongest_bragg_peak_of_the_cations": 0.263, "barriers_ev": {"electrons": -0.445, "holes": 2.364}, "r2scan_gap_at_one_k_point_ev": 1.401, "largest_force_left_ev_angstrom": 0.058, "structure_from_learned_potential": {"lattice_angstrom": [[9.228, 5.328, 0.0], [-9.228, 5.328, 0.0], [0.0, 0.0, 48.023]], "sites_fractional": [["Si", 0.0036, 0.5065, 0.5718], ["Si", 0.1704, 0.8306, 0.5719], ["Si", 0.0054, 0.001, 0.5729], ["Si", 0.1626, 0.3338, 0.5727], ["Si", 0.3347, 0.6645, 0.571], ["Si", 0.3416, 0.1672, 0.5728], ["Si", 0.4976, 0.4956, 0.573], ["Si", 0.6732, 0.8368, 0.572], ["Si", 0.4996, 0.9961, 0.5604], ["Si", 0.6705, 0.3344, 0.5695], ["Si", 0.8313, 0.6647, 0.5723], ["Si", 0.8329, 0.1638, 0.5721], ["C", 0.1709, 0.6678, 0.5572], ["C", 0.3332, 0.9991, 0.5572], ["C", 0.1716, 0.1679, 0.5596], ["C", 0.3327, 0.497, 0.5584], ["C", 0.5035, 0.8308, 0.5571], ["C", 0.5022, 0.3334, 0.5578], ["C", 0.6647, 0.6656, 0.5589], ["C", 0.8386, 0.0014, 0.5583], ["C", 0.6679, 0.1643, 0.5568], ["C", 0.8355, 0.5021, 0.5574], ["C", 0.002, 0.8324, 0.5591], ["C", 0.9966, 0.3332, 0.5585], ["Si", 0.1666, 0.6662, 0.5184], ["Si", 0.3318, 0.0, 0.5174], ["Si", 0.1676, 0.1673, 0.5195], ["Si", 0.3327, 0.4987, 0.519], ["Si", 0.5007, 0.8316, 0.5173], ["Si", 0.4998, 0.3342, 0.5187], ["Si", 0.6663, 0.6662, 0.5191], ["Si", 0.8352, 0.0004, 0.5188], ["Si", 0.6682, 0.1674, 0.5171], ["Si", 0.834, 0.5012, 0.5185], ["Si", 0.9998, 0.8328, 0.5192], ["Si", 0.9996, 0.3332, 0.519], ["C", 0.1667, 0.5, 0.5052], ["C", 0.3333, 0.8333, 0.5052], ["C", 0.1667, 1.0, 0.5052], ["C", 0.3333, 0.3333, 0.5052], ["C", 0.5, 0.6667, 0.5052], ["C", 0.5, 0.1667, 0.5052], ["C", 0.6667, 0.5, 0.5052], ["C", 0.8333, 0.8333, 0.5052], ["C", 0.6667, 1.0, 0.5052], ["C", 0.8333, 0.3333, 0.5052], ["C", 0.0, 0.6667, 0.5052], ["C", 0.0, 0.1667, 0.5052], ["Si", 0.1667, 0.5, 0.4658], ["Si", 0.3333, 0.8333, 0.4658], ["Si", 0.1667, 1.0, 0.4658], ["Si", 0.3333, 0.3333, 0.4658], ["Si", 0.5, 0.6667, 0.4658], ["Si", 0.5, 0.1667, 0.4658], ["Si", 0.6667, 0.5, 0.4658], ["Si", 0.8333, 0.8333, 0.4658], ["Si", 0.6667, 1.0, 0.4658], ["Si", 0.8333, 0.3333, 0.4658], ["Si", 0.0, 0.6667, 0.4658], ["Si", 0.0, 0.1667, 0.4658], ["C", 0.1667, 0.6667, 0.4527], ["C", 0.3333, 0.0, 0.4527], ["C", 0.1667, 0.1667, 0.4527], ["C", 0.3333, 0.5, 0.4527], ["C", 0.5, 0.8333, 0.4527], ["C", 0.5, 0.3333, 0.4527], ["C", 0.6667, 0.6667, 0.4527], ["C", 0.8333, 0.0, 0.4527], ["C", 0.6667, 0.1667, 0.4527], ["C", 0.8333, 0.5, 0.4527], ["C", 0.0, 0.8333, 0.4527], ["C", 0.0, 0.3333, 0.4527], ["Si", 0.1667, 0.6667, 0.4133], ["Si", 0.3333, 0.0, 0.4133], ["Si", 0.1667, 0.1667, 0.4133], ["Si", 0.3333, 0.5, 0.4133], ["Si", 0.5, 0.8333, 0.4133], ["Si", 0.5, 0.3333, 0.4133], ["Si", 0.6667, 0.6667, 0.4133], ["Si", 0.8333, 0.0, 0.4133], ["Si", 0.6667, 0.1667, 0.4133], ["Si", 0.8333, 0.5, 0.4133], ["Si", 0.0, 0.8333, 0.4133], ["Si", 0.0, 0.3333, 0.4133], ["C", 1.0, 0.5, 0.4004], ["C", 0.1667, 0.8333, 0.4004], ["C", 0.0, 0.0, 0.4004], ["C", 0.1667, 0.3333, 0.4004], ["C", 0.3333, 0.6667, 0.4004], ["C", 0.3333, 0.1667, 0.4004], ["C", 0.5, 0.5, 0.4004], ["C", 0.6667, 0.8333, 0.4004], ["C", 0.5, 1.0, 0.4004], ["C", 0.6667, 0.3333, 0.4004], ["C", 0.8333, 0.6667, 0.4004], ["C", 0.8333, 0.1667, 0.4004], ["Si", 1.0, 0.5, 0.3609], ["Si", 0.1667, 0.8333, 0.3609], ["Si", 0.0, 0.0, 0.3609], ["Si", 0.1667, 0.3333, 0.3609], ["Si", 0.3333, 0.6667, 0.3609], ["Si", 0.3333, 0.1667, 0.3609], ["Si", 0.5, 0.5, 0.3609], ["Si", 0.6667, 0.8333, 0.3609], ["Si", 0.5, 1.0, 0.3609], ["Si", 0.6667, 0.3333, 0.3609], ["Si", 0.8333, 0.6667, 0.3609], ["Si", 0.8333, 0.1667, 0.3609], ["C", 0.1667, 0.6667, 0.3478], ["C", 0.3333, 0.0, 0.3478], ["C", 0.1667, 0.1667, 0.3478], ["C", 0.3333, 0.5, 0.3478], ["C", 0.5, 0.8333, 0.3478], ["C", 0.5, 0.3333, 0.3478], ["C", 0.6667, 0.6667, 0.3478], ["C", 0.8333, 0.0, 0.3478], ["C", 0.6667, 0.1667, 0.3478], ["C", 0.8333, 0.5, 0.3478], ["C", 0.0, 0.8333, 0.3478], ["C", 0.0, 0.3333, 0.3478], ["H", 0.1667, 0.6667, 0.3255], ["H", 0.3333, 0.0, 0.3255], ["H", 0.1667, 0.1667, 0.3255], ["H", 0.3333, 0.5, 0.3255], ["H", 0.5, 0.8333, 0.3255], ["H", 0.5, 0.3333, 0.3255], ["H", 0.6667, 0.6667, 0.3255], ["H", 0.8333, 0.0, 0.3255], ["H", 0.6667, 0.1667, 0.3255], ["H", 0.8333, 0.5, 0.3255], ["H", 0.0, 0.8333, 0.3255], ["H", 0.0, 0.3333, 0.3255], ["Si", 0.9906, 0.4937, 0.9991], ["Si", 0.1602, 0.8304, 0.9975], ["Si", 0.0041, 0.0057, 0.9986], ["Si", 0.1692, 0.337, 0.0007], ["Si", 0.3303, 0.6677, 0.9994], ["Si", 0.3344, 0.1682, 0.998], ["Si", 0.4977, 0.504, 0.999], ["Si", 0.67, 0.8357, 0.9991], ["Si", 0.5044, 0.001, 0.9988], ["Si", 0.6647, 0.3359, 0.9997], ["Si", 0.8316, 0.6667, 0.9996], ["Si", 0.8361, 0.1673, 0.0069], ["C", 0.1605, 0.664, 0.0119], ["C", 0.3332, 0.9987, 0.0112], ["C", 0.169, 0.1689, 0.0128], ["C", 0.3335, 0.5035, 0.0136], ["C", 0.5013, 0.8341, 0.0125], ["C", 0.4984, 0.3351, 0.0124], ["C", 0.6662, 0.6681, 0.0129], ["C", 0.8358, 0.9998, 0.0137], ["C", 0.6677, 0.1695, 0.0134], ["C", 0.8304, 0.5002, 0.0133], ["C", 0.9984, 0.8356, 0.0123], ["C", 0.0019, 0.3354, 0.0144], ["Si", 0.1653, 0.6664, 0.0516], ["Si", 0.3329, 0.9993, 0.0513], ["Si", 0.1676, 0.1667, 0.052], ["Si", 0.3339, 0.5008, 0.0524], ["Si", 0.4998, 0.833, 0.0519], ["Si", 0.4995, 0.3338, 0.0519], ["Si", 0.6662, 0.6666, 0.052], ["Si", 0.8339, 0.9992, 0.053], ["Si", 0.6663, 0.1671, 0.053], ["Si", 0.8329, 0.5005, 0.0523], ["Si", 0.0001, 0.8339, 0.0518], ["Si", 0.0009, 0.3343, 0.0534], ["C", 0.1667, 0.5, 0.0654], ["C", 0.3333, 0.8333, 0.0654], ["C", 0.1667, 1.0, 0.0654], ["C", 0.3333, 0.3333, 0.0654], ["C", 0.5, 0.6667, 0.0654], ["C", 0.5, 0.1667, 0.0654], ["C", 0.6667, 0.5, 0.0654], ["C", 0.8333, 0.8333, 0.0654], ["C", 0.6667, 1.0, 0.0654], ["C", 0.8333, 0.3333, 0.0654], ["C", 0.0, 0.6667, 0.0654], ["C", 0.0, 0.1667, 0.0654], ["Si", 0.1667, 0.5, 0.1049], ["Si", 0.3333, 0.8333, 0.1049], ["Si", 0.1667, 1.0, 0.1049], ["Si", 0.3333, 0.3333, 0.1049], ["Si", 0.5, 0.6667, 0.1049], ["Si", 0.5, 0.1667, 0.1049], ["Si", 0.6667, 0.5, 0.1049], ["Si", 0.8333, 0.8333, 0.1049], ["Si", 0.6667, 1.0, 0.1049], ["Si", 0.8333, 0.3333, 0.1049], ["Si", 0.0, 0.6667, 0.1049], ["Si", 0.0, 0.1667, 0.1049], ["C", 0.1667, 0.6667, 0.118], ["C", 0.3333, 0.0, 0.118], ["C", 0.1667, 0.1667, 0.118], ["C", 0.3333, 0.5, 0.118], ["C", 0.5, 0.8333, 0.118], ["C", 0.5, 0.3333, 0.118], ["C", 0.6667, 0.6667, 0.118], ["C", 0.8333, 0.0, 0.118], ["C", 0.6667, 0.1667, 0.118], ["C", 0.8333, 0.5, 0.118], ["C", 0.0, 0.8333, 0.118], ["C", 0.0, 0.3333, 0.118], ["Si", 0.1667, 0.6667, 0.1573], ["Si", 0.3333, 0.0, 0.1573], ["Si", 0.1667, 0.1667, 0.1573], ["Si", 0.3333, 0.5, 0.1573], ["Si", 0.5, 0.8333, 0.1573], ["Si", 0.5, 0.3333, 0.1573], ["Si", 0.6667, 0.6667, 0.1573], ["Si", 0.8333, 0.0, 0.1573], ["Si", 0.6667, 0.1667, 0.1573], ["Si", 0.8333, 0.5, 0.1573], ["Si", 0.0, 0.8333, 0.1573], ["Si", 0.0, 0.3333, 0.1573], ["C", 1.0, 0.5, 0.1703], ["C", 0.1667, 0.8333, 0.1703], ["C", 0.0, 0.0, 0.1703], ["C", 0.1667, 0.3333, 0.1703], ["C", 0.3333, 0.6667, 0.1703], ["C", 0.3333, 0.1667, 0.1703], ["C", 0.5, 0.5, 0.1703], ["C", 0.6667, 0.8333, 0.1703], ["C", 0.5, 1.0, 0.1703], ["C", 0.6667, 0.3333, 0.1703], ["C", 0.8333, 0.6667, 0.1703], ["C", 0.8333, 0.1667, 0.1703], ["Si", 1.0, 0.5, 0.2097], ["Si", 0.1667, 0.8333, 0.2097], ["Si", 0.0, 0.0, 0.2097], ["Si", 0.1667, 0.3333, 0.2097], ["Si", 0.3333, 0.6667, 0.2097], ["Si", 0.3333, 0.1667, 0.2097], ["Si", 0.5, 0.5, 0.2097], ["Si", 0.6667, 0.8333, 0.2097], ["Si", 0.5, 1.0, 0.2097], ["Si", 0.6667, 0.3333, 0.2097], ["Si", 0.8333, 0.6667, 0.2097], ["Si", 0.8333, 0.1667, 0.2097], ["C", 0.1667, 0.6667, 0.2229], ["C", 0.3333, 0.0, 0.2229], ["C", 0.1667, 0.1667, 0.2229], ["C", 0.3333, 0.5, 0.2229], ["C", 0.5, 0.8333, 0.2229], ["C", 0.5, 0.3333, 0.2229], ["C", 0.6667, 0.6667, 0.2229], ["C", 0.8333, 0.0, 0.2229], ["C", 0.6667, 0.1667, 0.2229], ["C", 0.8333, 0.5, 0.2229], ["C", 0.0, 0.8333, 0.2229], ["C", 0.0, 0.3333, 0.2229], ["H", 0.1667, 0.6667, 0.2451], ["H", 0.3333, 0.0, 0.2451], ["H", 0.1667, 0.1667, 0.2451], ["H", 0.3333, 0.5, 0.2451], ["H", 0.5, 0.8333, 0.2451], ["H", 0.5, 0.3333, 0.2451], ["H", 0.6667, 0.6667, 0.2451], ["H", 0.8333, 0.0, 0.2451], ["H", 0.6667, 0.1667, 0.2451], ["H", 0.8333, 0.5, 0.2451], ["H", 0.0, 0.8333, 0.2451], ["H", 0.0, 0.3333, 0.2451], ["La", 0.483, 0.9393, 0.8678], ["O", 0.4962, 0.5137, 0.9652], ["O", 0.7284, 0.0167, 0.8556], ["O", 0.0361, 0.2197, 0.6681], ["La", 0.8257, 0.4518, 0.6921], ["O", 0.6964, 0.6886, 0.9074], ["La", 0.5995, 0.3394, 0.8713], ["Ca", 0.0084, 0.8144, 0.6305], ["O", 0.4815, 0.1405, 0.8434], ["O", 0.6937, 0.5534, 0.6763], ["La", 0.1946, 0.0413, 0.8613], ["O", 0.1876, 0.8381, 0.6053], ["O", 0.3534, 0.5762, 0.6689], ["La", 0.3384, 0.4716, 0.8659], ["La", 0.9732, 0.6802, 0.8356], ["O", 0.3583, 0.3569, 0.7918], ["O", 0.7141, 0.2527, 0.9006], ["Ca", 0.4814, 0.8042, 0.6897], ["O", 0.3157, 0.5043, 0.9108], ["O", 0.954, 0.8371, 0.8662], ["O", 0.3651, 0.2779, 0.8853], ["La", 0.961, 0.8553, 0.77], ["O", 0.1643, 0.0048, 0.911], ["O", 0.4646, 0.983, 0.717], ["La", 0.7734, 0.2073, 0.9444], ["O", 0.6859, 0.2671, 0.66], ["O", 0.6771, 0.3178, 0.6024], ["O", 0.0304, 0.5356, 0.6668], ["La", 0.253, 0.8402, 0.7392], ["O", 0.5701, 0.5204, 0.8479], ["Ca", 0.1459, 0.4454, 0.6911], ["O", 0.7842, 0.4264, 0.8333], ["O", 0.531, 0.0166, 0.9654], ["O", 0.9844, 0.2512, 0.9197], ["O", 0.4256, 0.9147, 0.6546], ["Ca", 0.6702, 0.4631, 0.6316], ["O", 0.4143, 0.9391, 0.7781], ["O", 0.2275, 0.8298, 0.8472], ["O", 0.8215, 0.6591, 0.6062], ["La", 0.326, 0.4965, 0.7543], ["Ca", 0.6504, 0.4934, 0.9399], ["La", 0.3089, 0.7473, 0.8097], ["La", 0.0972, 0.2508, 0.8066], ["O", 0.0059, 0.0178, 0.9647], ["La", 0.6101, 0.4776, 0.8019], ["O", 0.9607, 0.4552, 0.9661], ["O", 0.3459, 0.2329, 0.6777], ["O", 0.5199, 0.6211, 0.727], ["Ca", 0.4698, 0.4735, 0.69], ["O", 0.9841, 0.9095, 0.6714], ["O", 0.1248, 0.0457, 0.8122], ["O", 0.677, 0.8514, 0.6056], ["Ca", 0.6077, 0.1292, 0.7509], ["O", 0.3615, 0.1593, 0.6062], ["O", 0.9183, 0.6585, 0.74], ["O", 0.8176, 0.3066, 0.7301], ["O", 0.3336, 0.1699, 0.9641], ["Ca", 0.2267, 0.6988, 0.6363], ["O", 0.1933, 0.0108, 0.7486], ["La", 0.21, 0.2353, 0.9305], ["O", 0.8107, 0.1525, 0.6061], ["La", 0.7185, 0.7825, 0.8565], ["Ca", 0.5657, 0.0985, 0.6216], ["O", 0.1663, 0.3455, 0.9674], ["O", 0.8024, 0.7182, 0.8108], ["O", 0.5957, 0.2729, 0.7829], ["Ca", 0.5177, 0.6784, 0.6325], ["Ca", 0.8984, 0.2195, 0.8774], ["O", 0.1457, 0.333, 0.6063], ["La", 0.945, 0.8396, 0.9321], ["O", 0.1441, 0.8264, 0.9637], ["Ca", 0.47, 0.1087, 0.6789], ["Ca", 0.1413, 0.5008, 0.9387], ["La", 0.5105, 0.7247, 0.933], ["Ca", 0.9179, 0.1711, 0.7399], ["O", 0.8991, 0.9586, 0.7336], ["O", 0.1559, 0.3042, 0.729], ["O", 0.0836, 0.7198, 0.7909], ["La", 0.8517, 0.0058, 0.6428], ["O", 0.0085, 0.0001, 0.6073], ["O", 0.4523, 0.7217, 0.847], ["O", 0.664, 0.3288, 0.9658], ["O", 0.3255, 0.6688, 0.9657], ["La", 0.1251, 0.0982, 0.7013], ["Ca", 0.783, 0.7666, 0.7017], ["Ca", 0.9628, 0.3507, 0.6321], ["O", 0.1797, 0.5067, 0.7943], ["O", 0.354, 0.6764, 0.6041], ["Ca", 0.2608, 0.2573, 0.6326], ["O", 0.8276, 0.6598, 0.9656], ["O", 0.4919, 0.4833, 0.6074], ["La", 0.9715, 0.4944, 0.7643], ["O", 0.8754, 0.2149, 0.7847], ["O", 0.6898, 0.85, 0.9656], ["O", 0.1795, 0.5913, 0.7352], ["Ca", 0.6991, 0.1999, 0.8151], ["O", 0.1059, 0.2762, 0.853], ["Ca", 0.3404, 0.1206, 0.7888], ["O", 0.0163, 0.5294, 0.605], ["O", 0.6759, 0.836, 0.6695], ["O", 0.4405, 0.8795, 0.9111], ["Ca", 0.3377, 0.9789, 0.9395]]}, "structure_after_r2scan": {"lattice_angstrom": [[9.228, 5.328, 0.0], [-9.228, 5.328, 0.0], [0.0, 0.0, 48.023]], "sites_fractional": [["Si", 0.0028, 0.5062, 0.5711], ["Si", 0.1688, 0.8305, 0.5716], ["Si", 0.0038, 0.0005, 0.5727], ["Si", 0.1626, 0.3346, 0.5725], ["Si", 0.3333, 0.6655, 0.5705], ["Si", 0.3404, 0.1686, 0.5722], ["Si", 0.4976, 0.4967, 0.572], ["Si", 0.6709, 0.8341, 0.5714], ["Si", 0.4994, 0.9962, 0.5606], ["Si", 0.6697, 0.3329, 0.5695], ["Si", 0.8299, 0.6635, 0.5717], ["Si", 0.8301, 0.1617, 0.5716], ["C", 0.1697, 0.6681, 0.5569], ["C", 0.333, 0.9993, 0.5573], ["C", 0.1702, 0.1679, 0.5595], ["C", 0.3319, 0.4979, 0.5582], ["C", 0.5027, 0.831, 0.5569], ["C", 0.5021, 0.3335, 0.5576], ["C", 0.6646, 0.6652, 0.5582], ["C", 0.8371, 0.9999, 0.5583], ["C", 0.6671, 0.1641, 0.5564], ["C", 0.8344, 0.5009, 0.5573], ["C", 0.0007, 0.8323, 0.559], ["C", 0.9958, 0.3324, 0.5585], ["Si", 0.1664, 0.6662, 0.5183], ["Si", 0.332, 0.9999, 0.5174], ["Si", 0.1674, 0.1674, 0.5194], ["Si", 0.3324, 0.4988, 0.5189], ["Si", 0.5005, 0.8318, 0.5171], ["Si", 0.5, 0.3342, 0.5186], ["Si", 0.6665, 0.6662, 0.5189], ["Si", 0.8351, 0.0, 0.5188], ["Si", 0.6678, 0.1671, 0.5169], ["Si", 0.8336, 0.5009, 0.5184], ["Si", 0.9995, 0.8326, 0.5192], ["Si", 0.9994, 0.333, 0.519], ["C", 0.1667, 0.5, 0.5052], ["C", 0.3333, 0.8333, 0.5052], ["C", 0.1667, 1.0, 0.5052], ["C", 0.3333, 0.3333, 0.5052], ["C", 0.5, 0.6667, 0.5052], ["C", 0.5, 0.1667, 0.5052], ["C", 0.6667, 0.5, 0.5052], ["C", 0.8333, 0.8333, 0.5052], ["C", 0.6667, 1.0, 0.5052], ["C", 0.8333, 0.3333, 0.5052], ["C", 0.0, 0.6667, 0.5052], ["C", 0.0, 0.1667, 0.5052], ["Si", 0.1667, 0.5, 0.4658], ["Si", 0.3333, 0.8333, 0.4658], ["Si", 0.1667, 1.0, 0.4658], ["Si", 0.3333, 0.3333, 0.4658], ["Si", 0.5, 0.6667, 0.4658], ["Si", 0.5, 0.1667, 0.4658], ["Si", 0.6667, 0.5, 0.4658], ["Si", 0.8333, 0.8333, 0.4658], ["Si", 0.6667, 1.0, 0.4658], ["Si", 0.8333, 0.3333, 0.4658], ["Si", 0.0, 0.6667, 0.4658], ["Si", 0.0, 0.1667, 0.4658], ["C", 0.1667, 0.6667, 0.4527], ["C", 0.3333, 0.0, 0.4527], ["C", 0.1667, 0.1667, 0.4527], ["C", 0.3333, 0.5, 0.4527], ["C", 0.5, 0.8333, 0.4527], ["C", 0.5, 0.3333, 0.4527], ["C", 0.6667, 0.6667, 0.4527], ["C", 0.8333, 0.0, 0.4527], ["C", 0.6667, 0.1667, 0.4527], ["C", 0.8333, 0.5, 0.4527], ["C", 0.0, 0.8333, 0.4527], ["C", 0.0, 0.3333, 0.4527], ["Si", 0.1667, 0.6667, 0.4133], ["Si", 0.3333, 0.0, 0.4133], ["Si", 0.1667, 0.1667, 0.4133], ["Si", 0.3333, 0.5, 0.4133], ["Si", 0.5, 0.8333, 0.4133], ["Si", 0.5, 0.3333, 0.4133], ["Si", 0.6667, 0.6667, 0.4133], ["Si", 0.8333, 0.0, 0.4133], ["Si", 0.6667, 0.1667, 0.4133], ["Si", 0.8333, 0.5, 0.4133], ["Si", 0.0, 0.8333, 0.4133], ["Si", 0.0, 0.3333, 0.4133], ["C", 1.0, 0.5, 0.4004], ["C", 0.1667, 0.8333, 0.4004], ["C", 0.0, 0.0, 0.4004], ["C", 0.1667, 0.3333, 0.4004], ["C", 0.3333, 0.6667, 0.4004], ["C", 0.3333, 0.1667, 0.4004], ["C", 0.5, 0.5, 0.4004], ["C", 0.6667, 0.8333, 0.4004], ["C", 0.5, 1.0, 0.4004], ["C", 0.6667, 0.3333, 0.4004], ["C", 0.8333, 0.6667, 0.4004], ["C", 0.8333, 0.1667, 0.4004], ["Si", 1.0, 0.5, 0.3609], ["Si", 0.1667, 0.8333, 0.3609], ["Si", 0.0, 0.0, 0.3609], ["Si", 0.1667, 0.3333, 0.3609], ["Si", 0.3333, 0.6667, 0.3609], ["Si", 0.3333, 0.1667, 0.3609], ["Si", 0.5, 0.5, 0.3609], ["Si", 0.6667, 0.8333, 0.3609], ["Si", 0.5, 1.0, 0.3609], ["Si", 0.6667, 0.3333, 0.3609], ["Si", 0.8333, 0.6667, 0.3609], ["Si", 0.8333, 0.1667, 0.3609], ["C", 0.1667, 0.6667, 0.3478], ["C", 0.3333, 0.0, 0.3478], ["C", 0.1667, 0.1667, 0.3478], ["C", 0.3333, 0.5, 0.3478], ["C", 0.5, 0.8333, 0.3478], ["C", 0.5, 0.3333, 0.3478], ["C", 0.6667, 0.6667, 0.3478], ["C", 0.8333, 0.0, 0.3478], ["C", 0.6667, 0.1667, 0.3478], ["C", 0.8333, 0.5, 0.3478], ["C", 0.0, 0.8333, 0.3478], ["C", 0.0, 0.3333, 0.3478], ["H", 0.1667, 0.6667, 0.3255], ["H", 0.3333, 0.0, 0.3255], ["H", 0.1667, 0.1667, 0.3255], ["H", 0.3333, 0.5, 0.3255], ["H", 0.5, 0.8333, 0.3255], ["H", 0.5, 0.3333, 0.3255], ["H", 0.6667, 0.6667, 0.3255], ["H", 0.8333, 0.0, 0.3255], ["H", 0.6667, 0.1667, 0.3255], ["H", 0.8333, 0.5, 0.3255], ["H", 0.0, 0.8333, 0.3255], ["H", 0.0, 0.3333, 0.3255], ["Si", 0.9882, 0.4923, 0.9995], ["Si", 0.1584, 0.8286, 0.9976], ["Si", 0.0038, 0.0063, 0.9989], ["Si", 0.1684, 0.3361, 0.0007], ["Si", 0.3287, 0.6668, 0.9995], ["Si", 0.3335, 0.1677, 0.9979], ["Si", 0.4973, 0.503, 0.9987], ["Si", 0.669, 0.8345, 0.9992], ["Si", 0.5028, 0.9994, 0.9991], ["Si", 0.6633, 0.3363, 0.0004], ["Si", 0.8305, 0.6656, 0.9997], ["Si", 0.8347, 0.1671, 0.0099], ["C", 0.1592, 0.6628, 0.0119], ["C", 0.3321, 0.998, 0.011], ["C", 0.1686, 0.1688, 0.0127], ["C", 0.3329, 0.5028, 0.0132], ["C", 0.5002, 0.8329, 0.0124], ["C", 0.4968, 0.3344, 0.0125], ["C", 0.6655, 0.6673, 0.0127], ["C", 0.8346, 0.9999, 0.0135], ["C", 0.6667, 0.1687, 0.0135], ["C", 0.8296, 0.5002, 0.0136], ["C", 0.9973, 0.8353, 0.0121], ["C", 0.001, 0.3343, 0.0145], ["Si", 0.1648, 0.6662, 0.0516], ["Si", 0.3324, 0.9988, 0.0512], ["Si", 0.1679, 0.1668, 0.052], ["Si", 0.334, 0.5006, 0.0521], ["Si", 0.4993, 0.8323, 0.0518], ["Si", 0.4991, 0.3341, 0.0518], ["Si", 0.6658, 0.6662, 0.0519], ["Si", 0.8337, 0.9987, 0.0534], ["Si", 0.6658, 0.167, 0.0535], ["Si", 0.8328, 0.5009, 0.0524], ["Si", 1.0, 0.8338, 0.0517], ["Si", 0.0013, 0.3345, 0.0537], ["C", 0.1667, 0.5, 0.0654], ["C", 0.3333, 0.8333, 0.0654], ["C", 0.1667, 1.0, 0.0654], ["C", 0.3333, 0.3333, 0.0654], ["C", 0.5, 0.6667, 0.0654], ["C", 0.5, 0.1667, 0.0654], ["C", 0.6667, 0.5, 0.0654], ["C", 0.8333, 0.8333, 0.0654], ["C", 0.6667, 1.0, 0.0654], ["C", 0.8333, 0.3333, 0.0654], ["C", 0.0, 0.6667, 0.0654], ["C", 0.0, 0.1667, 0.0654], ["Si", 0.1667, 0.5, 0.1049], ["Si", 0.3333, 0.8333, 0.1049], ["Si", 0.1667, 1.0, 0.1049], ["Si", 0.3333, 0.3333, 0.1049], ["Si", 0.5, 0.6667, 0.1049], ["Si", 0.5, 0.1667, 0.1049], ["Si", 0.6667, 0.5, 0.1049], ["Si", 0.8333, 0.8333, 0.1049], ["Si", 0.6667, 1.0, 0.1049], ["Si", 0.8333, 0.3333, 0.1049], ["Si", 0.0, 0.6667, 0.1049], ["Si", 0.0, 0.1667, 0.1049], ["C", 0.1667, 0.6667, 0.118], ["C", 0.3333, 0.0, 0.118], ["C", 0.1667, 0.1667, 0.118], ["C", 0.3333, 0.5, 0.118], ["C", 0.5, 0.8333, 0.118], ["C", 0.5, 0.3333, 0.118], ["C", 0.6667, 0.6667, 0.118], ["C", 0.8333, 0.0, 0.118], ["C", 0.6667, 0.1667, 0.118], ["C", 0.8333, 0.5, 0.118], ["C", 0.0, 0.8333, 0.118], ["C", 0.0, 0.3333, 0.118], ["Si", 0.1667, 0.6667, 0.1573], ["Si", 0.3333, 0.0, 0.1573], ["Si", 0.1667, 0.1667, 0.1573], ["Si", 0.3333, 0.5, 0.1573], ["Si", 0.5, 0.8333, 0.1573], ["Si", 0.5, 0.3333, 0.1573], ["Si", 0.6667, 0.6667, 0.1573], ["Si", 0.8333, 0.0, 0.1573], ["Si", 0.6667, 0.1667, 0.1573], ["Si", 0.8333, 0.5, 0.1573], ["Si", 0.0, 0.8333, 0.1573], ["Si", 0.0, 0.3333, 0.1573], ["C", 1.0, 0.5, 0.1703], ["C", 0.1667, 0.8333, 0.1703], ["C", 0.0, 0.0, 0.1703], ["C", 0.1667, 0.3333, 0.1703], ["C", 0.3333, 0.6667, 0.1703], ["C", 0.3333, 0.1667, 0.1703], ["C", 0.5, 0.5, 0.1703], ["C", 0.6667, 0.8333, 0.1703], ["C", 0.5, 1.0, 0.1703], ["C", 0.6667, 0.3333, 0.1703], ["C", 0.8333, 0.6667, 0.1703], ["C", 0.8333, 0.1667, 0.1703], ["Si", 1.0, 0.5, 0.2097], ["Si", 0.1667, 0.8333, 0.2097], ["Si", 0.0, 0.0, 0.2097], ["Si", 0.1667, 0.3333, 0.2097], ["Si", 0.3333, 0.6667, 0.2097], ["Si", 0.3333, 0.1667, 0.2097], ["Si", 0.5, 0.5, 0.2097], ["Si", 0.6667, 0.8333, 0.2097], ["Si", 0.5, 1.0, 0.2097], ["Si", 0.6667, 0.3333, 0.2097], ["Si", 0.8333, 0.6667, 0.2097], ["Si", 0.8333, 0.1667, 0.2097], ["C", 0.1667, 0.6667, 0.2229], ["C", 0.3333, 0.0, 0.2229], ["C", 0.1667, 0.1667, 0.2229], ["C", 0.3333, 0.5, 0.2229], ["C", 0.5, 0.8333, 0.2229], ["C", 0.5, 0.3333, 0.2229], ["C", 0.6667, 0.6667, 0.2229], ["C", 0.8333, 0.0, 0.2229], ["C", 0.6667, 0.1667, 0.2229], ["C", 0.8333, 0.5, 0.2229], ["C", 0.0, 0.8333, 0.2229], ["C", 0.0, 0.3333, 0.2229], ["H", 0.1667, 0.6667, 0.2451], ["H", 0.3333, 0.0, 0.2451], ["H", 0.1667, 0.1667, 0.2451], ["H", 0.3333, 0.5, 0.2451], ["H", 0.5, 0.8333, 0.2451], ["H", 0.5, 0.3333, 0.2451], ["H", 0.6667, 0.6667, 0.2451], ["H", 0.8333, 0.0, 0.2451], ["H", 0.6667, 0.1667, 0.2451], ["H", 0.8333, 0.5, 0.2451], ["H", 0.0, 0.8333, 0.2451], ["H", 0.0, 0.3333, 0.2451], ["La", 0.4668, 0.9296, 0.8673], ["O", 0.4979, 0.5118, 0.9647], ["O", 0.7146, 0.0339, 0.854], ["O", 0.0138, 0.209, 0.6666], ["La", 0.7965, 0.4429, 0.691], ["O", 0.6901, 0.6925, 0.907], ["La", 0.5772, 0.3388, 0.8719], ["Ca", 0.0007, 0.8087, 0.6304], ["O", 0.4618, 0.1316, 0.8462], ["O", 0.6648, 0.5462, 0.6747], ["La", 0.1844, 0.0281, 0.8618], ["O", 0.1834, 0.8391, 0.6051], ["O", 0.3247, 0.572, 0.6671], ["La", 0.319, 0.4749, 0.8666], ["La", 0.9511, 0.6681, 0.8354], ["O", 0.3419, 0.3572, 0.7895], ["O", 0.72, 0.3037, 0.905], ["Ca", 0.4521, 0.7942, 0.6894], ["O", 0.309, 0.5107, 0.9114], ["O", 0.9382, 0.8303, 0.8646], ["O", 0.3338, 0.2711, 0.8832], ["La", 0.9301, 0.8375, 0.7683], ["O", 0.1562, 0.9968, 0.9114], ["O", 0.4516, 0.9764, 0.7191], ["La", 0.7658, 0.2095, 0.9445], ["O", 0.6497, 0.259, 0.6605], ["O", 0.6748, 0.3129, 0.6025], ["O", 0.9986, 0.522, 0.6652], ["La", 0.2397, 0.8355, 0.7406], ["O", 0.553, 0.5198, 0.8483], ["Ca", 0.1174, 0.4369, 0.6897], ["O", 0.7602, 0.4155, 0.8343], ["O", 0.531, 0.0165, 0.9657], ["O", 0.9732, 0.2459, 0.9182], ["O", 0.3892, 0.9105, 0.6564], ["Ca", 0.6599, 0.4607, 0.6301], ["O", 0.3963, 0.9316, 0.7798], ["O", 0.2055, 0.8121, 0.8474], ["O", 0.8193, 0.6563, 0.6056], ["La", 0.3031, 0.4872, 0.7515], ["Ca", 0.6536, 0.487, 0.9395], ["La", 0.2865, 0.7353, 0.8094], ["La", 0.0756, 0.2567, 0.8071], ["O", 0.0056, 0.0215, 0.9649], ["La", 0.5883, 0.469, 0.8023], ["O", 0.9548, 0.4478, 0.9668], ["O", 0.3146, 0.2168, 0.6778], ["O", 0.492, 0.6145, 0.7232], ["Ca", 0.4377, 0.4607, 0.6866], ["O", 0.9583, 0.8994, 0.6703], ["O", 0.1203, 0.0657, 0.8157], ["O", 0.6692, 0.8405, 0.6051], ["Ca", 0.5937, 0.1215, 0.7533], ["O", 0.3572, 0.1608, 0.6058], ["O", 0.876, 0.6398, 0.7408], ["O", 0.794, 0.2989, 0.7291], ["O", 0.3311, 0.1682, 0.9638], ["Ca", 0.2113, 0.6877, 0.6354], ["O", 0.1669, 0.9984, 0.7488], ["La", 0.2004, 0.2297, 0.931], ["O", 0.8048, 0.1466, 0.6055], ["La", 0.7065, 0.7828, 0.8561], ["Ca", 0.5277, 0.096, 0.6226], ["O", 0.1615, 0.3446, 0.9673], ["O", 0.7828, 0.7139, 0.8103], ["O", 0.572, 0.2631, 0.7841], ["Ca", 0.5027, 0.6678, 0.6317], ["Ca", 0.8815, 0.2426, 0.8772], ["O", 0.1461, 0.3339, 0.6061], ["La", 0.9346, 0.8393, 0.9334], ["O", 0.1408, 0.8216, 0.9638], ["Ca", 0.4459, 0.1016, 0.6819], ["Ca", 0.1366, 0.501, 0.9397], ["La", 0.5097, 0.7239, 0.9341], ["Ca", 0.8912, 0.16, 0.7389], ["O", 0.8696, 0.9456, 0.7327], ["O", 0.1266, 0.2942, 0.7277], ["O", 0.0608, 0.7125, 0.7902], ["La", 0.8281, 0.994, 0.6413], ["O", 0.0081, 0.0017, 0.6074], ["O", 0.4421, 0.7208, 0.8455], ["O", 0.6595, 0.3272, 0.9667], ["O", 0.3227, 0.6694, 0.9657], ["La", 0.0952, 0.0851, 0.7006], ["Ca", 0.7479, 0.7561, 0.7004], ["Ca", 0.9531, 0.3453, 0.6301], ["O", 0.1615, 0.5032, 0.7898], ["O", 0.3503, 0.6813, 0.6037], ["Ca", 0.2146, 0.2119, 0.6317], ["O", 0.8261, 0.6557, 0.9656], ["O", 0.494, 0.4878, 0.6061], ["La", 0.9483, 0.4849, 0.7627], ["O", 0.8517, 0.209, 0.7834], ["O", 0.6929, 0.8502, 0.9657], ["O", 0.1528, 0.5858, 0.7322], ["Ca", 0.6797, 0.1892, 0.8169], ["O", 0.0787, 0.3379, 0.8498], ["Ca", 0.3145, 0.1187, 0.7882], ["O", 0.0156, 0.5291, 0.6044], ["O", 0.6467, 0.8311, 0.6685], ["O", 0.4578, 0.8953, 0.9114], ["Ca", 0.3342, 0.975, 0.9405]]}, "definitions": "The barrier for holes is the channel's valence edge less the insulator's, and that for electrons is the insulator's conduction edge less the channel's. By our own rule, the glass's valence edge passes over one filled level for every 20 anions, which in oxides usually puts it 0.2 to 0.7 eV under the highest, and with nitrogen can put it further. Its conduction edge passes over up to as many empty levels that are spread over fewer than ten atoms.", "run_times": ["r²SCAN and HSE06 on the channel's crystal (8 atoms): 8 s on 16 vCPUs (Intel Xeon).", "melt, quench and vibrations of the glass with PET-MAD, 6 runs (99 atoms): 1,906 to 2,664 s each on 4 vCPUs (AMD EPYC).", "r²SCAN relaxation of the glass in the DFT code, 6 runs (99 atoms): 201 to 595 s each on 16 vCPUs (AMD EPYC).", "levels of the glass in the DFT code, once with HSE06 and twice with dielectric-dependent PBE0, 6 runs (99 atoms): 333 to 953 s each on 16 vCPUs (AMD EPYC, Intel Xeon).", "melt and quench of the insulator on the channel with PET-MAD, 10 runs (270 atoms): 987 to 1,570 s each on 16 vCPUs (AMD EPYC, Intel Xeon).", "r²SCAN relaxation of the stack in the DFT code, 10 runs (366 atoms): 241 to 545 s each on 16 vCPUs (AMD EPYC, Intel Xeon)."]}